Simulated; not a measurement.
{"formula": "TeO2", "space_group": "Fdd2", "property": "relaxed structure and formation energy", "method": {"name": "r²SCAN", "program": "our DFT code", "known_error": "On oxides and halides in our tests, it missed measured formation enthalpies by 0.07 eV per atom and volumes by 1% on average. Its competing phases and elements may have used any of our builds. Put on one zero, their energies agreed within 0.13 meV per atom in nine of ten, but about one magnetic run in fifty ended in another state."}, "notes": ["A learned potential took the relaxation's first steps, and DFT finished it. No distortion of lower symmetry was looked for, except any that an order of spins or orbitals brings, so the crystal may be unstable against one.", "The values with spin–orbit coupling rest on a further run, with no atom moved. All the others leave it out. In our tests on six compounds, our DFT code and VASP differed by 0.01 eV per atom on average in the coupling's effect on the formation energy.", "The hull is built from a list of measured and predicted phases of these elements, in the same method. Most of those were relaxed by a learned potential and then loosely by DFT, which in a few left the potential's cell as it was.", "The formation energy is relative to trigonal Te and O₂ molecules.", "The gap in r²SCAN is typically 20 to 30% too narrow, by our tests."], "structure": {"cell": {"a": 8.207, "b": 10.389, "c": 4.496}, "sites": [["Te", "8a", 0, 0, 0], ["O", "16b", 0.1015, 0.1879, 0.9641]], "relaxed_in": "r²SCAN", "before_relaxation": {"source": "a calculated one from the Alexandria database", "space_group": "Fdd2", "cell": {"a": 8.109, "b": 10.61, "c": 4.687}, "sites": [["Te", "8a", 0, 0, 0], ["O", "16b", 0.0975, 0.189, 0.9714]]}}, "values": {"formation_energy_eV_per_atom": -1.043, "energy_above_hull_meV_per_atom": 15, "cohesive_energy_eV_per_atom": 3.69, "band_gap_eV": 3.56, "gap_is_direct": false, "least_direct_gap_eV": 4.38, "density_g_per_cm3": 5.53, "volume_Å3_per_atom": 15.97, "magnetic_order": "none", "formation_energy_with_spin_orbit_eV_per_atom": -1.024, "band_gap_with_spin_orbit_eV": 3.52, "least_direct_gap_with_spin_orbit_eV": 4.15, "dimensions_of_bonding": 3, "is_polar": true, "nearest_neighbours_Å": {"Te–O": 1.89}, "neighbours": {"Te": "4 O (2 at 1.89 and 2 at 2.13 Å, the nearest two 94° apart)", "O": "2 Te at 1.89 and 2.13 Å (121° apart)"}, "lowest_mixture_of_other_formulas": [{"formula": "Te4O9", "space_group": "R-3", "share_of_atoms": 0.963, "formation_energy_eV_per_atom": -1.032, "structure_is_from": "the Materials Project"}, {"formula": "Te", "share_of_atoms": 0.037}], "energy_above_that_mixture_meV_per_atom": -49}, "measured": ["Measured on TeO2 (P41212): cohesive energy 3.57 eV per atom (heats of formation).", "Measured on TeO2 (P41212): cohesive energy 241.8 kcal/mol.", "Measured on TeO2 (phase not stated): density 5.91 g/cm³ (one of two forms listed, form not named).", "Measured on TeO2 (P41212): density 5.9 g/cm³.", "Measured on TeO2 (P41212): formation enthalpy -322.6 kJ/mol (298 K).", "Measured on TeO2 (P41212): formation enthalpy -77.1 kcal/mol (298 K).", "Measured on TeO2 (amorphous): optical gap 3.37 eV.", "Measured on TeO2 (amorphous): optical gap 3.79 eV (bulk glass).", "Measured on TeO2 (amorphous): optical gap 3.79 eV (UV optical absorption).", "Measured on TeO2 (alpha-TeO2 (paratellurite), P41212): smallest direct gap 3.79 eV (powder, diffuse reflectance spectroscopy).", "Measured on TeO2 (P41212): volume 14.70 Å³/atom (diffraction).", "Measured on TeO2 (P41212): volume 14.66 Å³/atom (diffraction)."], "notes_on_the_results": {"notes": ["Through its 4 O, Te shares corners with 4 Te (Te–O–Te 121°).", "The crystal lies 15 meV per atom above another structure of this formula, a measured one (COD 1520934) in space group P2_12_12_1. That structure has a formation energy of −1.057 eV per atom and 15.8 Å³ per atom, and is listed with 12 atoms in its primitive cell. On its own mesh of k-points, that structure's gap is 3.5 eV in r²SCAN.", "Another structure of this formula, a measured one (COD 1530871) in space group P4_32_12, lies 14 meV per atom below the crystal.", "No moments survive from a start with parallel spins.", "The band gap is indirect, from a point near k = (0.27, 1, 0.45) to Γ. The least direct gap lies at a point near k = (0, 0.69, 0.46). Here k is in the reciprocal axes of the conventional cell."]}, "run_times": {"relaxation_and_ground_state": ["The learned potential PET-MAD, first guess at the structure, which DFT may not use (6 atoms): 11 s on 4 vCPUs (AMD EPYC).", "Our DFT code, r²SCAN single point, 3 runs (6 atoms): from 6 s (75 k-points) to 11 s (480 k-points) on 4 vCPUs (AMD EPYC), summing to 25 s.", "Our DFT code, r²SCAN relaxation (6 atoms, 5×5×5 k-mesh, 8 steps): 12 s on 4 vCPUs (AMD EPYC).", "Our DFT code, r²SCAN single point with band energies, 3 runs (6 atoms, 5×5×5 k-mesh): from 7 s (bands at 32 k-points) to 12 s (bands at 118 k-points) on 4 vCPUs (AMD EPYC), summing to 26 s.", "Our DFT code, r²SCAN+SOC single point with band energies (6 atoms, 75 k-points, bands at 13 k-points): 11 s on 4 vCPUs (AMD EPYC).", "Together these used 5.7 vCPU-minutes."]}}